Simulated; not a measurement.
{"reaction": "MoCl5(SMe) → MoCl5 + SMe", "what": "Loss of SMe from pentachloro(methanethiolato)molybdenum as a radical, in the gas", "ligands": {"SMe": "methanethiolato"}, "about": "Each species is calculated as one uncharged molecule in vacuum, in its lowest form found, whatever its form in a real solid, liquid or vapour. Molecules are chosen to fill series, and some have never been made.", "series": ["Loss of X from MoCl5X as a radical, in the gas"], "method": {"program": "The DFT code, in Gaussian basis sets, with all electrons and scalar relativity (X2C).", "structures": "Shapes, conformers and spins were searched with the learned potential OrbMol-v2. The lowest few of each spin were then relaxed in PBE0-D3(BJ), which also gave the harmonic vibrations. That used x2c-TZVPPall on C and H, and the energies' basis on other atoms.", "energies": "Single points on those structures, each with a search for lower electronic states, in x2c-TZVPPall (quadruple zeta from K on) with added diffuse functions, and with no counterpoise correction. Open shells are unrestricted, and so is a singlet where that lowers it. Each species has the spin that is lowest in ωB97M-V, which is the main method. ωB97M(2) is a double hybrid. Its second-order term can fail badly for a partly filled d shell, above all in the first row.", "CCSD(T)": "On restricted Hartree–Fock orbitals, in x2c-TZVPPall, plus MP2's change on going to x2c-QZVPPall with added diffuse functions. Hf to Hg instead have cc-pwCVTZ-PP and cc-pwCVQZ-PP, with core potentials. The valence is correlated, with any shells just under it, and the rest is frozen. It isn't extrapolated to a complete basis.", "thermal_terms": "An ideal gas at 1 bar, of rigid rotors with PBE0-D3(BJ)'s unscaled harmonic vibrations. The entropy of modes under about 100 cm⁻¹ is damped by Grimme's formula. Only one conformer counts, so entropies and free energies of floppy molecules are rough. All the methods share these terms, and the spin–orbit shift.", "charges_and_bond_orders": "Intrinsic charges and spin populations come from the DFT code's own form of intrinsic atomic orbitals, and bond orders are Wiberg–Mayer indices in similar orbitals.", "spin_orbit_coupling": "Its shift is that of self-consistent two-component PBE0, in a triple-zeta basis with spin–orbit core potentials on heavy atoms. A light degenerate radical has its first-order lowering instead, and a free F, Cl or Br atom has its hydride's shift plus that lowering (an atom's from the DFT code's built-in PBE atom)."}, "check_against_measurements": "This reaction counts as unchecked, as the check had too few cases like it. On 30 measured transition metals' bond enthalpies (nearly all to F, Cl or methyl, and none of them to Zr or Hf), ωB97M-V is off by a mean of 18 kJ/mol (4.8%), and passes the marks that were set beforehand.", "check_of_the_search": "Of 139 random reactions that were searched again, with 2.5 times the effort and other random starts, 0 of 263 species and 2 of 32 saddles came out over 4 kJ/mol lower. The largest fall in a barrier was 41 kJ/mol (13%). The reaction enthalpies moved by a mean of 0.1 kJ/mol (0.04%). That leaves out 1 whose repeat hadn't ended.", "doubts": ["Some of these results are doubtful; see the notes after them."], "products_less_reactants": {"enthalpy_at_298_K_kJ_per_mol": {"ωB97M-V": 50.3, "PBE0-D3(BJ)": 79.8, "r²SCAN-D4": 103.1, "ωB97M(2)": 87.9, "CCSD(T)": 89.0}, "agreement": "The 5 values agree on its sign. They span 53 kJ/mol, or 105% of ωB97M-V's.", "its_parts_kJ_per_mol": {"ωB97M-V electronic energy": 61.6, "spin–orbit shift": -3.7, "PBE0-D3(BJ) zero-point energy": -8.9, "heating to 298 K": 1.4}, "PBE0-D3(BJ)_entropy_at_298_K_J_per_mol_K": 158, "ωB97M-V_Gibbs_energy_at_1_bar_kJ_per_mol": {"298 K": 3, "500 K": -29, "700 K": -62}, "D3(BJ)_dispersion's_part_of_PBE0's_value_kJ_per_mol": 22.1}, "the_broken_bond_in_PBE0-D3(BJ)": {"ligand": "SMe", "distances_Å": {"Mo–S": 2.332}, "bond_order": 1.14, "relaxed_force_constant_N_per_m": 31, "ligand's_intrinsic_charge_e": 0.08, "ligand's_Bader_charge_e": -0.06, "electronic_energy_to_part_the_unrelaxed_fragments_kJ_per_mol": 176, "their_relaxation_afterwards_kJ_per_mol": {"the rest": -83, "the ligand": -1}}, "ceilings_on_the_rate": {"method": "A rough ceiling, as no path was searched: the equilibrium constant, times the rate at which the two products would rejoin if every collision of hard spheres 5 Å across did so, and at most kT/h. A barrier to rejoining, a change of spin or the need to line up makes the real rate lower, perhaps by powers of ten. It's the forward rate alone, in the high-pressure limit, so a small molecule at a reactor's pressure can be far slower, and a surface far faster. The rates aren't checked against measurements, and an error of 10 kJ/mol changes one 8-fold at 300 °C. The methods share their entropies, whose error can be tenfold too, and isn't in the spread.", "200 °C": {"log10_of_the_rate_per_s": {"ωB97M-V": 12.6, "PBE0-D3(BJ)": 9.3, "r²SCAN-D4": 6.7, "ωB97M(2)": 8.4, "CCSD(T)": 8.3}, "spread_across_methods_in_powers_of_ten": 5.8, "in_ωB97M-V": {"set_by": "the products' parting", "ΔH_kJ_per_mol": 49, "log10_of_the_prefactor_of_exp(−ΔH/RT)_per_s": 18.0}}, "300 °C": {"log10_of_the_rate_per_s": {"ωB97M-V": 13.1, "PBE0-D3(BJ)": 10.8, "r²SCAN-D4": 8.7, "ωB97M(2)": 10.1, "CCSD(T)": 10.0}, "spread_across_methods_in_powers_of_ten": 4.4, "at the cap that kT/h sets": ["ωB97M-V"]}, "400 °C": {"log10_of_the_rate_per_s": {"ωB97M-V": 13.1, "PBE0-D3(BJ)": 11.9, "r²SCAN-D4": 10.1, "ωB97M(2)": 11.2, "CCSD(T)": 11.1}, "spread_across_methods_in_powers_of_ten": 3.1, "at the cap that kT/h sets": ["ωB97M-V"]}}, "species": [{"species": "MoCl5(SMe)", "name": "pentachloro(methanethiolato)molybdenum", "formula": "CH3Cl5MoS", "spin": "singlet", "⟨S²⟩_in_ωB97M-V": 0.309, "starts_relaxed": {"by the learned potential": 24, "by DFT, until clearly higher": 2}, "in_PBE0-D3(BJ)": {"bonds_to_the_centre": [{"ligand": "Cl", "count": 3, "distances_Å": {"Mo–Cl": 2.277}, "bond_order": 0.92, "relaxed_force_constant_N_per_m": 175, "ligand's_intrinsic_charge_e": -0.24}, {"ligand": "Cl", "count": 1, "distances_Å": {"Mo–Cl": 2.295}, "bond_order": 0.86, "relaxed_force_constant_N_per_m": 145, "ligand's_intrinsic_charge_e": -0.26}, {"ligand": "Cl", "count": 1, "distances_Å": {"Mo–Cl": 2.314}, "bond_order": 0.84, "relaxed_force_constant_N_per_m": 106, "ligand's_intrinsic_charge_e": -0.29}, {"ligand": "SMe", "count": 1, "distances_Å": {"Mo–S": 2.332}, "bond_order": 1.14, "relaxed_force_constant_N_per_m": 31, "ligand's_intrinsic_charge_e": 0.08}], "angles_degrees": {"Cl–Mo–Cl": [83, 85, 87, 88, 91, 101, 107, 162, 166], "Cl–Mo–S": [76, 88, 103, 163]}, "centre's_charge_e": {"intrinsic": 1.18, "Bader": 2.17}, "centre's_intrinsic_spin_population": 0.16, "dipole_moment_D": 3.48, "highest_filled_level_eV": -7.89, "orbital_gap_eV": 2.59, "zero_point_energy_kJ_per_mol": 120.0, "entropy_at_298_K_J_per_mol_K": 488, "strongest_harmonic_infrared_bands_[cm⁻¹,km/mol]": [[347, 17], [383, 236], [393, 165], [732, 18], [1324, 20]], "atoms_Å": "Mo 0.000 0.000 0.000; Cl 0.994 2.028 -0.291; Cl 1.514 -1.315 1.116; Cl -1.580 -1.636 0.136; Cl 1.173 -0.695 -1.870; Cl -0.649 0.828 2.030; C -1.114 2.030 -2.527; S -1.688 0.735 -1.433; H -0.895 2.943 -1.975; H -0.208 1.685 -3.029; H -1.902 2.201 -3.258"}}, {"species": "MoCl5", "name": "molybdenum pentachloride", "formula": "Cl5Mo", "spin": "doublet", "⟨S²⟩_in_ωB97M-V": 0.757, "starts_relaxed": {"by the learned potential": 16, "by DFT, until clearly higher": 6}, "in_PBE0-D3(BJ)": {"bonds_to_the_centre": [{"ligand": "Cl", "count": 2, "distances_Å": {"Mo–Cl": 2.229}, "bond_order": 1.02, "relaxed_force_constant_N_per_m": 234, "ligand's_intrinsic_charge_e": -0.21}, {"ligand": "Cl", "count": 2, "distances_Å": {"Mo–Cl": 2.291}, "bond_order": 0.89, "relaxed_force_constant_N_per_m": 210, "ligand's_intrinsic_charge_e": -0.31}, {"ligand": "Cl", "count": 1, "distances_Å": {"Mo–Cl": 2.205}, "bond_order": 1.07, "relaxed_force_constant_N_per_m": 226, "ligand's_intrinsic_charge_e": -0.17}], "angles_degrees": {"Cl–Mo–Cl": [89, 93, 119, 121, 174]}, "centre's_charge_e": {"intrinsic": 1.2, "Bader": 2.09}, "centre's_intrinsic_spin_population": 0.89, "dipole_moment_D": 0.82, "highest_filled_level_eV": -7.73, "orbital_gap_eV": 2.44, "zero_point_energy_kJ_per_mol": 17.7, "entropy_at_298_K_J_per_mol_K": 401, "strongest_harmonic_infrared_bands_[cm⁻¹,km/mol]": [[151, 13], [180, 4], [396, 198], [429, 148], [452, 115]], "atoms_Å": "Mo 0.000 0.000 0.000; Cl -1.721 0.029 -1.417; Cl -1.262 -1.284 1.418; Cl 0.102 1.559 1.590; Cl 1.571 -1.539 -0.168; Cl 1.106 1.438 -1.401"}}, {"species": "SMe", "name": "methanethiyl radical", "formula": "CH3S", "smiles": "C[S]", "spin": "doublet", "⟨S²⟩_in_ωB97M-V": 0.753}], "notes_on_the_results": {"doubts": ["ωB97M-V's reaction energy is 39 kJ/mol below CCSD(T)'s 100 (both electronic), so the main value is unsure.", "In ωB97M-V, MoCl5(SMe) is a mixture of spins (⟨S²⟩ is 0.31, against 0.00 for a pure singlet), and its energy isn't corrected for that.", "The DFT code warned of MoCl5(SMe) in ωB97M-V (changed spin), so that method's value is less sure.", "The DFT code warned of MoCl5(SMe) in ωB97M(2) (changed spin), so that method's value is less sure.", "The DFT code warned of MoCl5(SMe) in r²SCAN-D4 (changed spin), so that method's value is less sure."]}, "run_times": ["search over shapes, conformers and spins, with the learned potential OrbMol-v2, 3 runs (5 to 11 atoms): 11 to 38 s each on 4 vCPUs (AMD EPYC, Intel Xeon).", "PBE0-D3(BJ) relaxations and vibrations, in the DFT code (11 atoms): 710 s on 8 vCPUs (AMD EPYC).", "single points in four functionals, with PBE0's charges and bond orders, in the DFT code (11 atoms): 226 s on 8 vCPUs (AMD EPYC).", "PBE0-D3(BJ) relaxations and vibrations, in the DFT code, 2 runs (5 to 6 atoms): 32 to 1,957 s each on 4 vCPUs (AMD EPYC).", "single points in four functionals, with PBE0's charges and bond orders, in the DFT code, 2 runs (5 to 6 atoms): 24 to 144 s each on 4 vCPUs (AMD EPYC).", "PBE0 single points without and with spin–orbit coupling, in the DFT code, 3 runs (5 to 11 atoms): 11 to 94 s each on 4 vCPUs (AMD EPYC).", "CCSD(T) in a triple-zeta basis, and MP2 in a quadruple-zeta one, in the DFT code, 2 runs (6 to 11 atoms): 419 to 484 s each on 16 vCPUs (AMD EPYC).", "CCSD(T) in a triple-zeta basis, and MP2 in a quadruple-zeta one, in the DFT code (5 atoms): 15 s on 4 vCPUs (AMD EPYC).", "PBE0-D3(BJ) single points of the two unrelaxed fragments, in the DFT code (6 atoms): 17 s on 4 vCPUs (AMD EPYC)."]}